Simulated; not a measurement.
{"material": "amorphous SiO₂/largely crystalline HfO₂ with an oxide layer of U, at 3.6×10¹⁴ cations/cm²", "family": "thinner and thicker dipole layers between amorphous silica and largely crystalline hafnia", "design": {"dopant": "U", "codopant": null, "share": 50, "cations": 4}, "added_cations_1e14_per_cm2": {"U": 3.63}, "method": "Learned potentials made this structure. NEP89 quenched the two films, and PET-MAD relaxed them, and then, with every mass set to 25 u, melted the middle of the stack at 5000 K, held it at 3200 K for 4.5 ps, cooled it to 1400 K in 9 ps and then to 100 K, and relaxed it. r²SCAN at 500 eV (PAW, Γ point, dipole correction) then relaxed it for up to 12 steps, towards 0.12 eV/Å. Atoms tagged 0 stayed where the potentials put them, and those tagged 2 moved as one body. The undoped stacks' and crystalline oxides' values were calculated beforehand in the DFT code, with the same PAW files. A threshold shift is the vacuum step of a blank, which is the same stack with a layer of HfO₂, less this stack's. The blank's layer has as many cations as this one. What HSE06 adds to the blank is taken from a blank with eight. No cell was tested for whether bonds still join the silica to the hafnia.", "check_against_measurements": "At this dose the method failed its check. With La, Al and Y, mean shifts from the blank were 0.165 V off, where predicting no shift gives 0.166, though the three came out in the measured order. From the stack with no layer, which wasn't the check's zero, they were 0.05 V off. The measured values were interpolated or scaled from other doses, and the other elements and quantities are unchecked at this one. No measured shift was compared for U.", "limits": "There is no silicon channel, gate metal or fixed charge, and the layer was put at the interface by hand. The potentials have no explicit long-range electrostatics. PET-MAD's energies favour large dipoles more than r²SCAN's do, so it probably exaggerates differences between layers. The slab's free faces can set its gap. The melt's height is fixed by an assumed volume for each oxide, which the added thickness mostly repeats.", "note": "This is one small glass. Its step scatters from glass to glass by 0.6 to 1.2 V, depending on the layer, so only the mean of many is a prediction. A state's shares are as the DFT code divides it among the atoms, and another division would give other shares.", "zero_of_the_shifts": "The blank only adds HfO₂ to HfO₂, which should shift nothing, yet its vacuum step lies 0.21 ± 0.05 V from that of the stack with no layer, for an unknown cause. So the zero of these shifts is unsure by about that much, and those from the blank were mostly more negative than the measured ones.", "threshold_shift_of_all_cells_V": {"mean": -0.295, "standard_error": 0.068, "cells": 122, "mean_from_the_stack_with_no_layer": -0.094}, "r2SCAN": {"vacuum_step_hafnia_less_silica_eV": -2.025, "slab_gap_eV": 1.703, "highest_filled_state_shares": {"Si": 0.01, "O": 0.76, "Hf": 0.01, "U": 0.22}, "lowest_empty_state_shares": {"Si": 0.0, "O": 0.08, "Hf": 0.0, "U": 0.92}, "threshold_shift_V": -0.382, "largest_force_left_eV_per_angstrom": 0.108, "dopants": {"U": {"effective_coordination_number": 4.13, "oxygen_bond_angstrom": 1.99, "share_of_its_oxygens_on_Si": 0.29, "share_of_its_oxygens_on_Hf": 0.47}}, "Si_O_Si_bridges": 41, "oxygens_on_one_Si": 14, "O_O_bonds": 0}, "structure_from_the_learned_potentials": {"cell_angstrom": [10.5, 10.5, 29.0], "elements": "Si O O O O O Si O O O O O Si Si O Si O O O Si O O O Si O Si Si Si O O Si Si O Si Si Si O O O Si Si O Si O O Si O O O O O Si O Si O O O O Si O Si O Si O O O O O O O O O O O O O O O Hf Hf O O O O O Hf Hf Hf Hf O O O O O O O Hf O Hf Hf O Hf O Hf Hf O O O O O Hf O O O O O O Hf O O O Hf O O Hf Hf O Hf O O Hf O Hf Hf O Hf O O O O O O Hf Hf O O O O U O O O U U O O O U O O", "tags": "1101111100111111100001001000011101100010000010000010101010100010111001111112221212212121112122112122222122211121121221121211111222122122111222111111111111111111", "positions_angstrom": [[9.602, 2.721, 11.778], [2.72, 6.821, 13.345], [5.498, 1.942, 8.013], [5.71, 8.101, 12.074], [6.01, 9.683, 18.195], [3.775, 7.737, 10.167], [2.574, 6.798, 9.66], [4.116, 8.951, 15.47], [8.62, 5.064, 6.913], [3.021, 6.167, 8.219], [3.061, 1.344, 12.641], [6.756, 3.876, 11.094], [4.97, 8.644, 10.743], [6.675, 2.734, 12.258], [4.767, 5.663, 12.147], [0.816, 7.892, 16.734], [7.412, 6.108, 12.153], [2.45, 4.68, 6.01], [6.457, 4.384, 8.242], [3.416, 8.642, 6.474], [3.221, 0.674, 7.653], [8.088, 5.76, 9.562], [1.993, 8.897, 7.27], [6.089, 3.212, 7.191], [6.69, 4.584, 16.15], [8.752, 9.887, 7.535], [2.376, 6.126, 6.704], [6.188, 8.374, 8.025], [5.011, 3.895, 6.187], [3.688, 1.746, 10.105], [3.152, 5.581, 12.328], [4.147, 1.071, 11.512], [9.232, 0.253, 6.236], [7.909, 5.032, 11.01], [0.306, 5.106, 15.31], [0.744, 7.982, 7.797], [3.233, 3.182, 8.006], [9.786, 8.64, 7.708], [1.184, 7.577, 9.314], [7.53, 5.58, 8.029], [8.826, 3.444, 6.814], [0.48, 1.343, 7.853], [0.002, 1.269, 6.294], [3.533, 9.895, 5.444], [8.14, 9.716, 12.295], [3.462, 3.5, 6.406], [7.404, 2.807, 6.343], [4.726, 8.61, 7.407], [8.807, 0.345, 8.854], [3.287, 2.171, 5.5], [5.812, 6.888, 14.283], [3.953, 1.818, 8.555], [0.242, 2.533, 12.879], [2.821, 0.724, 6.047], [2.373, 5.765, 10.895], [9.991, 2.781, 5.886], [5.635, 1.605, 11.816], [9.069, 2.975, 8.356], [5.962, 6.614, 12.695], [6.768, 6.92, 7.607], [9.789, 1.638, 8.913], [0.836, 6.633, 6.866], [0.419, 10.389, 15.033], [7.237, 9.408, 7.361], [4.29, 10.014, 11.156], [10.145, 1.929, 10.447], [8.186, 2.124, 12.348], [3.229, 7.18, 5.793], [1.272, 0.677, 5.532], [9.301, 4.285, 11.387], [6.187, 3.315, 13.711], [6.116, 8.679, 9.6], [3.999, 5.229, 19.835], [4.634, 6.811, 17.379], [3.586, 1.869, 19.901], [10.138, 5.284, 23.507], [2.081, 5.29, 23.546], [7.649, 3.542, 21.738], [2.272, 2.224, 17.177], [0.933, 0.035, 23.127], [0.928, 8.901, 19.514], [10.175, 3.534, 21.55], [2.082, 8.784, 23.546], [4.117, 3.299, 17.524], [4.882, 5.296, 23.488], [10.263, 10.464, 19.397], [3.513, 8.789, 22.012], [4.912, 3.457, 19.4], [7.653, 1.818, 18.308], [7.408, 6.809, 18.144], [4.884, 1.796, 23.49], [3.744, 8.799, 19.84], [10.175, 7.036, 21.55], [4.924, 7.041, 21.53], [1.516, 3.71, 18.228], [2.316, 7.67, 17.293], [8.766, 5.292, 22.034], [9.115, 3.145, 17.818], [8.765, 1.792, 22.034], [0.933, 7.037, 23.129], [7.651, 7.044, 21.739], [6.174, 0.044, 23.122], [4.883, 8.793, 23.486], [4.553, 0.138, 19.36], [0.934, 3.536, 23.129], [2.395, 0.036, 21.728], [4.923, 3.539, 21.534], [1.334, 3.862, 15.478], [8.749, 0.084, 17.992], [9.373, 5.203, 19.527], [6.175, 3.543, 23.121], [10.362, 7.542, 11.555], [0.013, 5.394, 13.728], [7.323, 5.294, 23.551], [6.764, 3.831, 18.68], [2.397, 3.539, 21.732], [10.138, 8.792, 23.506], [8.115, 5.05, 17.671], [9.096, 1.773, 19.955], [2.084, 1.785, 23.546], [6.43, 1.664, 16.636], [6.175, 7.044, 23.119], [3.768, 2.314, 15.199], [9.527, 5.178, 16.252], [7.781, 8.698, 18.0], [5.414, 10.388, 16.274], [9.953, 7.583, 17.572], [3.514, 1.789, 22.014], [7.325, 1.795, 23.556], [7.647, 0.045, 21.74], [10.448, 7.15, 19.523], [7.322, 8.795, 23.552], [3.513, 5.291, 22.014], [10.439, 3.365, 19.293], [2.394, 7.039, 21.727], [8.765, 8.795, 22.033], [9.098, 7.932, 14.232], [6.074, 1.546, 19.504], [3.876, 5.168, 15.36], [4.922, 0.042, 21.533], [10.142, 1.786, 23.503], [10.173, 0.032, 21.547], [3.365, 6.99, 18.974], [1.97, 2.576, 13.759], [0.955, 9.422, 13.801], [9.358, 0.194, 14.813], [3.804, 0.573, 17.479], [7.165, 9.102, 16.024], [7.698, 9.489, 14.022], [1.36, 1.204, 15.373], [0.644, 9.432, 16.342], [0.939, 1.335, 18.547], [5.31, 3.403, 15.622], [3.933, 7.042, 15.48], [2.773, 4.159, 12.926], [0.952, 6.768, 15.5], [8.809, 8.746, 19.848], [0.379, 7.431, 13.273], [1.575, 6.189, 19.318], [6.07, 0.183, 14.375]]}, "structure_after_r2SCAN": {"cell_angstrom": [10.5, 10.5, 29.0], "elements": "Si O O O O O Si O O O O O Si Si O Si O O O Si O O O Si O Si Si Si O O Si Si O Si Si Si O O O Si Si O Si O O Si O O O O O Si O Si O O O O Si O Si O Si O O O O O O O O O O O O O O O Hf Hf O O O O O Hf Hf Hf Hf O O O O O O O Hf O Hf Hf O Hf O Hf Hf O O O O O Hf O O O O O O Hf O O O Hf O O Hf Hf O Hf O O Hf O Hf Hf O Hf O O O O O O Hf Hf O O O O U O O O U U O O O U O O", "tags": "1101111100111111100001001000011101100010000010000010101010100010111001111112221212212121112122112122222122211121121221121211111222122122111222111111111111111111", "positions_angstrom": [[9.71, 2.649, 11.766], [2.939, 6.645, 13.323], [5.498, 1.942, 8.013], [5.812, 8.007, 12.061], [6.345, 9.346, 18.093], [3.806, 7.696, 10.189], [2.588, 6.802, 9.646], [4.398, 8.663, 15.4], [8.62, 5.064, 6.913], [3.021, 6.167, 8.219], [3.176, 1.247, 12.66], [6.886, 3.765, 11.024], [5.025, 8.579, 10.756], [6.789, 2.627, 12.18], [4.873, 5.57, 11.901], [1.081, 7.705, 16.628], [7.511, 6.002, 12.1], [2.45, 4.68, 6.01], [6.457, 4.384, 8.242], [3.416, 8.642, 6.474], [3.221, 0.674, 7.653], [8.154, 5.72, 9.536], [1.993, 8.897, 7.27], [6.089, 3.212, 7.191], [6.924, 4.295, 16.075], [8.752, 9.887, 7.535], [2.376, 6.126, 6.704], [6.188, 8.374, 8.025], [5.011, 3.895, 6.187], [3.735, 1.694, 10.112], [3.283, 5.455, 12.217], [4.228, 1.004, 11.498], [9.232, 0.253, 6.236], [8.023, 4.943, 10.956], [0.446, 5.103, 15.066], [0.744, 7.982, 7.797], [3.233, 3.182, 8.006], [9.786, 8.64, 7.708], [1.205, 7.604, 9.327], [7.53, 5.58, 8.029], [8.826, 3.444, 6.814], [0.48, 1.343, 7.853], [0.002, 1.269, 6.294], [3.533, 9.895, 5.444], [8.569, 9.634, 12.205], [3.462, 3.5, 6.406], [7.404, 2.807, 6.343], [4.726, 8.61, 7.407], [8.807, 0.345, 8.854], [3.287, 2.171, 5.5], [5.889, 6.599, 14.18], [3.953, 1.818, 8.555], [0.351, 2.456, 12.869], [2.821, 0.724, 6.047], [2.337, 5.799, 10.911], [9.991, 2.781, 5.886], [5.743, 1.502, 11.751], [9.069, 2.975, 8.356], [6.042, 6.473, 12.576], [6.768, 6.92, 7.607], [9.789, 1.638, 8.913], [0.836, 6.633, 6.866], [0.695, 10.236, 15.032], [7.237, 9.408, 7.361], [4.352, 9.939, 11.186], [10.226, 1.87, 10.433], [8.298, 2.033, 12.337], [3.229, 7.18, 5.793], [1.272, 0.677, 5.532], [9.41, 4.204, 11.351], [6.276, 3.201, 13.631], [6.148, 8.646, 9.604], [4.311, 4.883, 19.722], [4.877, 6.528, 17.283], [3.922, 1.52, 19.77], [10.476, 4.933, 23.395], [2.418, 4.938, 23.434], [7.986, 3.19, 21.626], [2.655, 1.742, 17.197], [1.27, -0.317, 23.015], [1.229, 8.539, 19.438], [10.513, 3.182, 21.438], [2.42, 8.432, 23.434], [4.456, 2.96, 17.46], [5.22, 4.944, 23.376], [10.561, 10.101, 19.309], [3.851, 8.437, 21.9], [5.272, 3.118, 19.331], [7.983, 1.5, 18.187], [7.734, 6.489, 18.073], [5.222, 1.444, 23.378], [4.072, 8.452, 19.735], [10.512, 6.684, 21.438], [5.261, 6.689, 21.418], [1.826, 3.324, 18.026], [2.553, 7.359, 17.21], [9.104, 4.94, 21.922], [9.443, 2.842, 17.664], [9.103, 1.44, 21.922], [1.271, 6.685, 23.017], [7.989, 6.692, 21.627], [6.511, -0.308, 23.01], [5.22, 8.442, 23.374], [4.924, -0.225, 19.284], [1.272, 3.184, 23.017], [2.732, -0.316, 21.616], [5.26, 3.188, 21.421], [1.492, 3.909, 15.18], [9.062, -0.243, 17.88], [9.687, 4.864, 19.381], [6.513, 3.191, 23.009], [10.204, 7.273, 11.467], [0.156, 5.451, 13.492], [7.66, 4.942, 23.439], [7.1, 3.499, 18.582], [2.735, 3.188, 21.619], [10.476, 8.44, 23.394], [8.412, 4.736, 17.553], [9.414, 1.449, 19.826], [2.422, 1.434, 23.434], [6.693, 1.367, 16.544], [6.513, 6.692, 23.006], [3.959, 2.101, 15.162], [9.686, 5.045, 16.038], [8.12, 8.369, 17.849], [5.744, 10.057, 16.179], [10.222, 7.372, 17.458], [3.852, 1.437, 21.902], [7.663, 1.444, 23.444], [7.985, -0.306, 21.628], [10.731, 6.799, 19.405], [7.66, 8.443, 23.44], [3.851, 4.939, 21.902], [10.77, 3.027, 19.142], [2.732, 6.687, 21.615], [9.103, 8.443, 21.92], [9.442, 7.861, 14.091], [6.421, 1.215, 19.408], [4.098, 4.878, 15.321], [5.259, -0.31, 21.421], [10.48, 1.434, 23.39], [10.511, -0.32, 21.435], [3.633, 6.643, 18.9], [2.088, 2.539, 13.73], [1.252, 9.285, 13.788], [9.634, 0.037, 14.8], [4.137, 0.199, 17.406], [7.463, 8.83, 15.882], [8.02, 9.361, 13.892], [1.597, 1.075, 15.387], [0.977, 9.277, 16.331], [1.284, 0.964, 18.532], [5.53, 3.13, 15.576], [4.111, 6.764, 15.415], [2.946, 3.999, 12.73], [1.149, 6.685, 15.326], [9.113, 8.414, 19.736], [0.638, 7.412, 12.983], [1.848, 5.816, 19.204], [6.361, -0.044, 14.272]]}, "run_times": ["melt and quench of 2 cells with the learned potential PET-MAD, 64 runs (160 atoms): 1,976 to 4,891 s each on 4 vCPUs (AMD EPYC, Intel Xeon).", "r²SCAN relaxation, 128 runs (160 atoms): 357 to 4,882 s each on 16 vCPUs (AMD EPYC, Intel Xeon).", "HSE06 single point, 4 runs (160 atoms): 571 to 777 s each on 16 vCPUs (AMD EPYC)."]}